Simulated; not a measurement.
{"formula": "Ti2S", "space_group": "Pnnm", "property": "core-level shift in X-ray photoemission", "of": {"line": "S 2p", "reference": "2H-TaS₂, in space group 194"}, "method": {"name": "r²SCAN without spin–orbit coupling, with a core electron lifted to the Fermi level on one atom in a supercell of 108 atoms, and the valence electrons relaxed (ΔSCF). Our own script subtracts the reference crystal's result", "program": "VASP 6.6.1", "known_error": "In our tests on 43 lines of metals it missed the measured shifts by 0.3 eV on average, and Pd's and Pt's in intermetallics were about 0.6 too high."}, "notes": ["The sites of S are numbered as the structure lists them, and a value without a site is the mean over its atoms.", "A positive shift is a higher binding energy than the reference's. The initial-state part is from the level's depth in the ground state, and the screening part is positive where the hole is screened less well than in the reference. Satellites, vibrations and surfaces are left out.", "The level's depth is from the crystal's own cell, and the screening part from two runs of the supercell with the same settings, with the hole and without. There the hole's atom is a species of its own, and the others may have softer PAW files.", "The reference was calculated at its measured structure."], "caution": "The crystal's structure or ground state is in some doubt; see the notes after the results.", "values": {"binding_energy_from_the_fermi_level_eV": 163.34, "binding_energy_shift_eV": 2.53, "initial_state_part_eV": 2.29, "screening_part_eV": 0.24, "binding_energy_from_the_fermi_level_by_site_eV": {"S1": 163.35, "S2": 163.02, "S3": 163.63}, "binding_energy_shift_by_site_eV": {"S1": 2.54, "S2": 2.21, "S3": 2.82}, "initial_state_part_by_site_eV": {"S1": 2.3, "S2": 1.97, "S3": 2.6}, "screening_part_by_site_eV": {"S1": 0.25, "S2": 0.24, "S3": 0.22}, "counted_from": "the Fermi level", "reference_counted_from": "the Fermi level"}, "structure": {"cell": {"a": 11.334, "b": 13.992, "c": 3.315}, "sites": [["Ti", "4g", 0.0301, 0.1105, 0], ["Ti", "4g", 0.0893, 0.5793, 0], ["Ti", "4g", 0.3103, 0.7086, 0], ["Ti", "4g", 0.3473, 0.48, 0], ["Ti", "4g", 0.3813, 0.9224, 0], ["Ti", "4g", 0.4113, 0.2433, 0], ["S", "4g", 0.0663, 0.2939, 0], ["S", "4g", 0.1857, 0.8509, 0], ["S", "4g", 0.2541, 0.0889, 0]], "relaxed_in": "r²SCAN", "starting_structure": "a measured one from the Crystallography Open Database"}, "ground_state": {"method": "r²SCAN", "program": "our DFT code", "energy_above_hull_meV_per_atom": 0, "magnetic_order": "none"}, "notes_on_the_results": {"notes": ["The remaining notes are on the crystal's structure and ground state.", "Learned potentials relaxed some other structures of this formula and put them higher, and DFT didn't calculate them, so one may still be lower."]}, "run_times": {"this_property": ["VASP, r²SCAN ground state with its core levels, 2 runs: 26 s (6 atoms, 900 k-points) and 19 min (36 atoms, 192 k-points) on 16 vCPUs (Intel Xeon).", "VASP, r²SCAN ΔSCF core-level binding energy from a ground state and a core-hole run, 4 runs: from 13 min (54 atoms, 48 k-points) to 63 min (108 atoms, 16 k-points) on 16 vCPUs, summing to 2.8 h.", "Together these used 50 vCPU-hours.", "Its runs, timed or not, include those on its reference."]}}